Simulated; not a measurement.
{"formula": "CsScTe2", "space_group": "R-3m", "property": "band gap", "method": {"name": "HSE06, without phonons or spin–orbit coupling, but for the values that name the coupling", "program": "dft", "known_error": "In our tests on 150 semiconductors to which it gave 1 to 4 eV, HSE06 missed the measured gap by 0.3 eV on average, and was up to about 1 eV too narrow in ionic ones."}, "notes": ["The change that spin–orbit coupling makes to the gap is from HSE06 made self-consistent with it.", "In our tests on 16 gaps under 4 eV, HSE06 with the coupling was 0.2 eV narrower than measured on average, and it can be 1 eV narrower in an ionic crystal.", "Coordinates of k are in the reciprocal axes of the conventional cell."], "values": {"band_gap_eV": 1.53, "gap_type": "indirect", "valence_top_at": "Γ", "conduction_bottom_at": "zone-boundary point k = (0, 0.5, 1)", "least_direct_gap_eV": 2.15, "least_direct_gap_at": "Γ", "band_gap_with_spin_orbit_eV": 1.21, "least_direct_gap_with_spin_orbit_eV": 1.83}, "structure": {"cell": {"a": 4.316, "c": 26.364}, "sites": [["Cs", "3a", 0, 0, 0], ["Sc", "3b", 0, 0, 0.5], ["Te", "6c", 0, 0, 0.2274]], "relaxed_in": "r²SCAN+rVV10", "starting_structure": "a calculated one, made by putting other elements into a structure from the Materials Project or the Crystallography Open Database and relaxing it with the learned potential PET-OMat"}, "ground_state": {"method": "r²SCAN+rVV10", "program": "dft", "energy_above_hull_meV_per_atom": 0, "band_gap_eV": 1.07, "band_gap_with_spin_orbit_eV": 0.78, "magnetic_order": "none"}, "run_times": {"this_property": ["HSE06 single point with band energies (4 atoms, 100 k-points, bands at 2 k-points): 11 s on 16 vCPUs (AMD EPYC).", "HSE06 single point (4 atoms, 32 k-points): 5 s on 16 vCPUs (AMD EPYC).", "HSE06+SOC single point (4 atoms, 32 k-points): 22 s on 16 vCPUs (AMD EPYC).", "Together these used 10 vCPU-minutes."]}}